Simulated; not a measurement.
{"formula": "KMnSn3O8", "space_group": "Cm", "property": "Bader charges", "method": {"name": "r²SCAN+U (U = 1.7 eV on Mn), with Bader's analysis of the density", "program": "our DFT code", "known_error": "In our tests on over 100 crystals, our DFT code's and VASP's mean charges of an element differed by 0.01 e in the median, and by about 0.3 e at most, in perchlorates, where our DFT code's match a calculation with all the electrons."}, "notes": ["Sites are numbered by element in the order of the structure's list, and are given only where an element's atoms differ by 0.05 e or more.", "A Bader charge is not an oxidation state: in a salt it's usually smaller, and in an alloy it also counts how the atoms share the space.", "Our own script averages the atoms' charges, and gives any maximum of the density on a bond between two like atoms of a non-metal or metalloid to those atoms.", "The values leave out spin–orbit coupling.", "The remaining notes are on the crystal's structure and ground state.", "In our tests on oxides, the gap in r²SCAN with a U missed measured ones by 0.5 eV on average, and was about as often too wide as too narrow.", "r²SCAN+U can choose the wrong magnetic order, or give one to a crystal that really has none."], "caution": "The crystal's structure or ground state is in some doubt; see the notes after the results.", "values": {"mean_charges_e": {"K": 0.89, "Mn": 1.86, "Sn": 2.55, "O": -1.3}, "charges_of_unlike_sites_e": {"O1": -1.33, "O2": -1.27, "O3": -1.27, "O4": -1.31, "O5": -1.32, "O6": -1.32, "O7": -1.3, "O8": -1.29}, "mean_basin_volumes_Å3": {"K": 20.1, "Mn": 8.0, "Sn": 10.1, "O": 14.1}}, "structure": {"cell": {"a": 14.482, "b": 3.209, "c": 10.243, "beta": 134.04}, "sites": [["K", "2a", 0, 0, 0], ["Mn", "2a", 0.3189, 0, 0.1718], ["Sn", "2a", 0.1287, 0, 0.4683], ["Sn", "2a", 0.6564, 0, 0.8202], ["Sn", "2a", 0.8348, 0, 0.4954], ["O", "2a", 0.0288, 0, 0.6941], ["O", "2a", 0.2883, 0, 0.9541], ["O", "2a", 0.323, 0, 0.3609], ["O", "2a", 0.3288, 0, 0.6252], ["O", "2a", 0.6382, 0, 0.3401], ["O", "2a", 0.6585, 0, 0.6233], ["O", "2a", 0.6814, 0, 0.0389], ["O", "2a", 0.9406, 0, 0.2821]], "relaxed_in": "r²SCAN+U (U = 1.7 eV on Mn)", "starting_structure": "a calculated one from the Materials Project"}, "ground_state": {"method": "r²SCAN+U", "program": "our DFT code", "energy_above_hull_meV_per_atom": 27, "magnetic_order": "ferromagnetic", "kind_of_order_is_decided_in_this_method": false}, "notes_on_the_results": {"notes": ["The remaining notes are on the crystal's structure and ground state.", "Another structure of this formula, one from the Materials Project in space group P1, lies 14 meV per atom below the crystal.", "The magnetic order is undecided, since the lowest states are too close to rank with confidence.", "The gap depends on the order: in r²SCAN+U and on the same k-points, another state, with opposed spins and no net moment, has a gap that is 0.13 eV wider."]}, "run_times": {"this_property": ["Our DFT code, r²SCAN+U single point with Bader charges (13 atoms, 300 k-points, spin-polarised): 60 s on 16 vCPUs (Intel Xeon)."]}}